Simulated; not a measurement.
{"formula": "Cs3Ba2PuO6", "space_group": "C2/m", "property": "band gap", "method": {"name": "HSE06, without phonons or spin–orbit coupling", "program": "dft", "known_error": "We have no test on such magnets, and in our tests on four magnetic dioxides of actinides HSE06 missed the measured gap by 0.3 eV on average."}, "notes": ["Whether the gap is direct is judged in the zone of the magnetic cell, which is twice as large as the crystal's primitive cell and folds its bands.", "Spin–orbit coupling, which is left out, splits a partly filled f shell, and may change this gap markedly.", "The remaining notes are on the crystal's structure and ground state.", "A partly filled 5f shell has several states in r²SCAN, and a calculation can end in one that is up to 0.1 eV per atom above the lowest, with another gap and another ranking of the magnetic orders.", "r²SCAN puts the filled 5f levels of plutonium too high and the empty ones too low, so the real gap may be much wider than r²SCAN's, as it was by 1.5 to 2 eV in our tests of three dioxides.", "r²SCAN can choose the wrong magnetic order, or give one to a crystal that really has none."], "caution": "The crystal's structure or ground state is in some doubt; see the notes after the results.", "structure": {"cell": {"a": 6.656, "b": 11.516, "c": 7.138, "beta": 107.75}, "sites": [["Cs", "2a", 0, 0, 0], ["Cs", "4g", 0, 0.3339, 0], ["Ba", "4h", 0, 0.1665, 0.5], ["Pu", "2d", 0, 0.5, 0.5], ["O", "4i", 0.2847, 0, 0.6796], ["O", "8j", 0.1947, 0.3636, 0.6737]], "relaxed_in": "r²SCAN", "starting_structure": "a calculated one from the Alexandria database"}, "values": {"band_gap_eV": 3.08, "gap_type": "indirect", "least_direct_gap_eV": 3.11, "band_gap_with_spin_orbit_eV": null}, "ground_state": {"method": "r²SCAN", "program": "dft", "energy_above_hull_meV_per_atom": 0, "band_gap_eV": 1.36, "band_gap_with_spin_orbit_eV": 1.33, "magnetic_order": "antiferromagnetic"}, "notes_on_the_results": {"notes": ["HSE06 with spin–orbit coupling isn't set up here for magnets. The change that the coupling makes in r²SCAN would leave a gap of 3.05 eV, but what it does to this partly filled shell there needn't hold in HSE06.", "The remaining notes are on the crystal's structure and ground state.", "The ground state's moments on plutonium are the spins alone, without the orbital moments that spin–orbit coupling brings. The real moments on plutonium, and their order, may be quite different, or they may vanish."]}, "run_times": {"this_property": ["HSE06 single point with band energies, 2 runs (24 atoms, 18 k-points, bands at 8 k-points, spin-polarised): 34 to 37 min each on 32 vCPUs (Intel Xeon).", "PBEsol+U single point, 2 runs (24 atoms, 6 k-points, spin-polarised): 23 to 83 s each on 4 vCPUs (Intel Xeon).", "PBEsol+U search for the lowest filling of the orbitals (24 atoms, 6 k-points, spin-polarised, light settings): 3.9 min on 4 vCPUs (Intel Xeon).", "Together these used 38 vCPU-hours."]}}